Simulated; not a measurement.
{"formula": "CsSc(SeO3)2", "space_group": "Pnma", "property": "electronic permittivity and Born charges", "method": {"name": "HSE06 perturbation theory, with the ions held, on the structure from r²SCAN", "program": "dft", "known_error": "In our tests of HSE06 on 19 crystals without moments, the electronic permittivity was typically 2% from the measured one, and at worst 35% too low."}, "notes": ["The indices and the reflectance, at normal incidence, hold well below the gap and above the vibrations, and the polarisability is by Clausius and Mossotti's relation. A single permittivity is a mean over directions, and the single index and the reflectance follow from the mean electronic permittivity. The principal indices are listed lowest first, and the birefringence is their spread.", "Tensors have x along a and y in the plane of a and b, and a Born tensor is that of the atom at its site's listed position, with a row for each direction of the field. An element's sites are numbered in the structure's order.", "The structure's stability wasn't tested in HSE06.", "The remaining notes are on the crystal's structure and ground state.", "The gap in r²SCAN is typically 20 to 30% too narrow, by our tests."], "values": {"electronic_permittivity": 3.02, "refractive_index": 1.74, "principal_refractive_indices": [1.649, 1.764, 1.796], "birefringence": 0.146, "reflectance_below_the_gap": 0.073, "electronic_polarisability_Å3_per_formula_unit": 16.7, "electronic_permittivity_tensor": [[3.11, 0, 0], [0, 3.22, 0], [0, 0, 2.72]], "born_charges_e": [{"site": "Cs", "mean": 1.35, "tensor": [[1.25, 0, -0.02], [0, 1.24, 0], [-0.1, 0, 1.56]]}, {"site": "Sc", "mean": 4.33, "tensor": [[4.52, 0, -0.69], [0, 4.94, 0], [-0.37, 0, 3.53]]}, {"site": "Se1", "mean": 2.61, "tensor": [[2.92, 0, 0.74], [0, 3.35, 0], [0.47, 0, 1.57]]}, {"site": "Se2", "mean": 2.81, "tensor": [[3.15, 0, -0.51], [0, 3.24, 0], [-0.86, 0, 2.02]]}, {"site": "O1", "mean": -1.99, "tensor": [[-2.22, 0, 1.96], [0, -1.04, 0], [1.1, 0, -2.71]]}, {"site": "O2", "mean": -1.77, "tensor": [[-2.79, 0, 0.49], [0, -1.25, 0], [0.54, 0, -1.29]]}, {"site": "O3", "mean": -1.79, "tensor": [[-1.49, 0.78, -0.31], [0.62, -2.56, 0.53], [-0.03, 0.17, -1.33]]}, {"site": "O4", "mean": -1.87, "tensor": [[-1.92, -1.0, -0.06], [-1.31, -2.68, -0.05], [0.34, 0.41, -1.01]]}]}, "structure": {"cell": {"a": 17.629, "b": 5.629, "c": 7.015}, "sites": [["Cs", "4c", 0.1064, 0.25, 0.1299], ["Sc", "4c", 0.3705, 0.25, 0.1465], ["Se", "4c", 0.0314, 0.25, 0.6091], ["Se", "4c", 0.2505, 0.25, 0.5844], ["O", "4c", 0.315, 0.25, 0.405], ["O", "4c", 0.4348, 0.25, 0.8848], ["O", "8d", 0.0524, 0.0139, 0.7518], ["O", "8d", 0.1953, 0.0164, 0.5209]], "relaxed_in": "r²SCAN", "starting_structure": "a measured one from the Crystallography Open Database"}, "ground_state": {"method": "r²SCAN", "program": "dft", "energy_above_hull_meV_per_atom": 0, "magnetic_order": "none"}, "run_times": {"this_property": ["HSE06 single point (40 atoms, 6 k-points): 37 s on 16 vCPUs (Intel Xeon).", "HSE06 DFPT permittivity and Born charges with their ground state (40 atoms, 6 k-points, further k-points of its own for the field's response): 1.7 min on 32 vCPUs (Intel Xeon).", "Together these used 65 vCPU-minutes."]}}